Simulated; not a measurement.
{"formula": "CaYPd8B2", "space_group": "P6/mmm", "property": "Bader charges", "method": {"name": "r²SCAN, with Bader's analysis of the density", "program": "our DFT code", "known_error": "In our tests on over 100 crystals, our DFT code's and VASP's mean charges of an element differed by 0.01 e in the median, and by about 0.3 e at most, in perchlorates, where our DFT code's match a calculation with all the electrons."}, "notes": ["Sites are numbered by element in the order of the structure's list, and are given only where an element's atoms differ by 0.05 e or more.", "A Bader charge is not an oxidation state: in a salt it's usually smaller, and in an alloy it also counts how the atoms share the space.", "Our own script averages the atoms' charges, and gives any maximum of the density on a bond between two like atoms of a non-metal or metalloid to those atoms.", "Electrons between the atoms, as in an electride, count as an atom's unless the density has a maximum there."], "structure": {"cell": {"a": 5.41, "c": 7.517}, "sites": [["Ca", "1a", 0, 0, 0], ["Y", "1b", 0, 0, 0.5], ["Pd", "2d", "1/3", "2/3", 0.5], ["Pd", "6i", 0.5, 0, 0.1959], ["B", "2c", "1/3", "2/3", 0]], "relaxed_in": "r²SCAN", "starting_structure": "a calculated one, made by putting other elements into a structure from the Materials Project or the Crystallography Open Database and relaxing it with the learned potential PET-OMat"}, "values": {"mean_charges_e": {"Ca": 1.42, "Y": 1.85, "Pd": -0.45, "B": 0.16}, "charges_of_unlike_sites_e": {"Pd1": -0.55, "Pd2": -0.42}, "mean_basin_volumes_Å3": {"Ca": 12.6, "Y": 17.0, "Pd": 18.3, "B": 7.1}}, "ground_state": {"method": "r²SCAN", "program": "our DFT code", "energy_above_hull_meV_per_atom": 43, "magnetic_order": "none"}, "run_times": {"this_property": ["Our DFT code, r²SCAN single point with Bader charges (12 atoms, 567 k-points): 35 s on 4 vCPUs (AMD EPYC)."]}}